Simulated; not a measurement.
{"formula": "Cu7Zn5", "space_group": "Cm", "property": "Bader charges", "method": {"name": "r²SCAN, with Bader's analysis of the density", "program": "our DFT code", "known_error": "In our tests on over 100 crystals, our DFT code's and VASP's mean charges of an element differed by 0.01 e in the median, and by about 0.3 e at most, in perchlorates, where our DFT code's match a calculation with all the electrons."}, "notes": ["Sites are numbered by element in the order of the structure's list, and are given only where an element's atoms differ by 0.05 e or more.", "A Bader charge is not an oxidation state: in a salt it's usually smaller, and in an alloy it also counts how the atoms share the space.", "Our own script averages the atoms' charges, and gives any maximum of the density on a bond between two like atoms of a non-metal or metalloid to those atoms.", "Electrons between the atoms, as in an electride, count as an atom's unless the density has a maximum there."], "structure": {"cell": {"a": 10.923, "b": 3.707, "c": 8.171, "beta": 116.66}, "sites": [["Cu", "2a", 0, 0, 0], ["Cu", "2a", 0.0832, 0, 0.7487], ["Cu", "2a", 0.1692, 0, 0.5003], ["Cu", "2a", 0.2523, 0, 0.2526], ["Cu", "2a", 0.4165, 0, 0.7472], ["Cu", "2a", 0.5003, 0, 0.5048], ["Cu", "2a", 0.8379, 0, 0.5041], ["Zn", "2a", 0.3354, 0, 0.9986], ["Zn", "2a", 0.5912, 0, 0.2597], ["Zn", "2a", 0.6605, 0, 0.9952], ["Zn", "2a", 0.7498, 0, 0.7396], ["Zn", "2a", 0.9195, 0, 0.2617]], "relaxed_in": "r²SCAN", "starting_structure": "a calculated one from the Alexandria database"}, "values": {"mean_charges_e": {"Cu": -0.1, "Zn": 0.14}, "charges_of_unlike_sites_e": {"Cu1": -0.15, "Cu2": -0.09, "Cu3": -0.1, "Cu4": -0.13, "Cu5": -0.08, "Cu6": -0.08, "Cu7": -0.06, "Zn1": 0.08, "Zn2": 0.16, "Zn3": 0.14, "Zn4": 0.18, "Zn5": 0.13}, "mean_basin_volumes_Å3": {"Cu": 12.2, "Zn": 12.4}}, "ground_state": {"method": "r²SCAN", "program": "our DFT code", "energy_above_hull_meV_per_atom": 26, "magnetic_order": "none"}, "notes_on_the_results": {"notes": ["The remaining notes are on the crystal's structure and ground state.", "Another structure of this formula, one from Alexandria in space group C2/m, lies 8 meV per atom below the crystal."]}, "run_times": {"this_property": ["Our DFT code, r²SCAN single point with Bader charges (12 atoms, 735 k-points): 72 s on 16 vCPUs (Intel Xeon)."]}}